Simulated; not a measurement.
{"formula": "CsNH2SO3", "space_group": "P2_1/c", "property": "lattice thermal conductivity", "of": {"temperature_K": 300}, "method": {"name": "the phonons' Boltzmann equation with three-phonon, four-phonon and isotope scattering, and wave-like tunnelling between branches, on forces from r²SCAN", "program": "The DFT code, phono3py 4.13 and FourPhonon 1.3, with our own scripts for the force constants", "known_error": "In our tests near 300 K, some in PBEsol, crystals that were too anharmonic for this method or had imaginary modes came out at 0.3 to 4 times the measured value."}, "notes": ["Wavevectors q are in the reciprocal axes of the conventional cell.", "The remaining notes are on the crystal's structure and ground state.", "The gap in r²SCAN is typically 20 to 30% too narrow, by our tests."], "caution": "Some of these results are doubtful; see the notes after them.", "structure": {"cell": {"a": 8.231, "b": 7.61, "c": 8.431, "beta": 116.14}, "sites": [["Cs", "4e", 0.1846, 0.1449, 0.4433], ["N", "4e", 0.3573, 0.5325, 0.6443], ["H", "4e", 0.3663, 0.6084, 0.7481], ["H", "4e", 0.4841, 0.0104, 0.1693], ["S", "4e", 0.277, 0.6509, 0.4605], ["O", "4e", 0.105, 0.7209, 0.4431], ["O", "4e", 0.2581, 0.525, 0.3218], ["O", "4e", 0.4064, 0.7089, 0.9764]], "relaxed_in": "r²SCAN", "starting_structure": "a measured one from the Crystallography Open Database"}, "values": {"conductivity_W_per_m_K": null}, "ground_state": {"method": "r²SCAN", "program": "dft", "energy_above_hull_meV_per_atom": 60, "magnetic_order": "none"}, "notes_on_the_results": {"notes": ["The conductivity isn't settled, since the calculation gives its phonons a mean width of 17.9% of their frequencies, counting none as over 100%, which is too wide for the method, whose limit is 8%. That width may be the method's error, since the crystal has stiff bonds, with phonons up to 3436 cm⁻¹, and where such bonds swing, as in a molecular ion, this method can overstate four-phonon scattering. Without four-phonon scattering, whose calculated rates are unsure once they are so high, the mean width would be 3.9%. The fitted force constants give no imaginary phonon.", "The solution itself came to 0.84 W/(m K), as a mean over directions. That and the figures below may be far off, and count as no values. In our tests, crystals that were too anharmonic mostly came out at 0.4 to 0.9 times their measured conductivities, but CuI at 4 times. The force constants were fitted to the forces in 70 randomly displaced supercells, with Born charges found by perturbation theory with r²SCAN.", "By direction, the solution came to 0.95 W/(m K) along a, 0.83 along b and 0.77 along c, and its principal values are 0.73, 0.83 and 0.95. The lowest lies 1° from the normal to a and b.", "The heat capacity is 1.59 MJ/(m³ K). In displacements as large as classical thermal motion's, the cubic forces are 15% of the harmonic ones. The strongest bonds set that figure, which says little of a loosely held atom. Over all the modes, most of which carry little heat, the phonons' widths are on average 17.9% of their frequencies, and would be 3.9% without four-phonon scattering. Four-phonon collisions make 24% of the scattering of those that carry the heat.", "Half of the heat is carried by phonons below 28 cm⁻¹, and nine tenths below 57, in a spectrum that reaches 3436 and whose widest gap runs from 1629 to 3326. Half is carried by free paths of over 6.5 nm, in modes that hold 0.65% of the heat capacity. Half is carried by phonons that are faster than 1.5 km/s, and half by those that live longer than 3.5 ps. These medians follow whichever modes still carry the heat, so more scattering can raise them.", "By frequency, 29% of the heat is carried below 20 cm⁻¹, and from there, in steps of 10 cm⁻¹, the shares are 31, 17, 9, 5, 3, 1 and 1%, with 4% above 90. By branch, counted from the lowest at each wavevector, the first 6 carry 26, 27, 26, 3, 2 and 1%, and the other 90 together 15%.", "These are the 8 modes with the largest shares of the heat on this mesh of 175 wavevectors, each with its number of equivalent wavevectors, its frequency, speed and lifetime, and their joint share: branch 3 at q = (0, 1/7, 0), ×2, 21 cm⁻¹, 3.3 km/s, 8.7 ps, 4.7%; branch 3 at q = (0, 1/7, 1/5), ×4, 28 cm⁻¹, 2.5 km/s, 5.0 ps, 3.7%; branch 3 at q = (0, 0, 1/5), ×2, 21 cm⁻¹, 2.4 km/s, 7.8 ps, 3.4%; branch 2 at q = (0, 1/7, 0), ×2, 12 cm⁻¹, 1.9 km/s, 19 ps, 3.3%; branch 3 at q = (1/5, 1/7, 0), ×4, 34 cm⁻¹, 2.8 km/s, 3.4 ps, 3.3%; branch 1 at q = (1/5, 0, 0), ×2, 14 cm⁻¹, 1.6 km/s, 16 ps, 3.2%; branch 2 at q = (0, 0, 1/5), ×2, 14 cm⁻¹, 1.6 km/s, 14 ps, 2.6%; branch 2 at q = (1/5, 0, 0), ×2, 15 cm⁻¹, 1.6 km/s, 13 ps, 2.5%. The modes nearest Γ also stand for the longer waves that the mesh misses, so their shares, and those of the lowest frequencies, depend on the mesh. The four-phonon rates are sampled at random, so the lifetime and share of a mode that is scattered mostly that way can be far off.", "It would be 15% higher without four-phonon scattering, the same with one isotope of each element, and the same by relaxation times. Tunnelling between modes gives 68% of it, or 0.57 W/(m K), which is left out of the shares of the heat above. Our own correction for the longest sound waves, which phono3py's mesh samples poorly, gives 6% of the conductivity. In grains of 100 nm, whose walls scatter every phonon, it is 0.81 W/(m K), or 96% as much. That includes 0.57 W/(m K) of tunnelling, which was calculated again with the walls' scattering added to the modes' widths. Of the heat in those grains, tunnelling aside, half is carried below 28 cm⁻¹ and nine tenths below 60, and the lowest three branches carry 76%. With tunnelling, the conductivity within such a grain is 0.93 W/(m K) along a, 0.80 along b and 0.75 along c. Tunnelling isn't calculated again for the mean values without four-phonon scattering and with one isotope of each element, but is held at 0.57 W/(m K).", "By the fitted force constants, the lowest optical mode at Γ is 42 cm⁻¹, with 91% of its kinetic energy on Cs; and the lowest mode of the waves that double the cell, at q = (1/2, 0, 0), is 27 cm⁻¹, moving the atoms mostly along c, with 75% of its kinetic energy on Cs and 14% on O. Under 40 cm⁻¹ the fit can be off by tens of cm⁻¹, and can hide a weak instability. A mode can be low because its atoms are heavy, so these shares needn't show which atom is held most loosely.", "At 300 K its phonons are strongly damped. Heat then also shifts their frequencies, which is left out, and can change the value by a third or more. The widths and the four-phonon share may be too high, and the conductivity too low, since the crystal has stiff bonds, with phonons up to 3436 cm⁻¹, and where such bonds swing, as in a molecular ion, this method can overstate four-phonon scattering. Hydrogen's zero-point motion is large, and its effect on the force constants is left out. In our test, r²SCAN gave LiH 1.5 times its measured conductivity, and NaH 3 times a pressed pellet's.", "A separate calculation of its harmonic spectrum, by frozen waves, found no imaginary mode at its own wavevectors.", "The remaining notes are on the crystal's structure and ground state.", "Learned potentials relaxed some other structures of this formula and put them higher, and DFT didn't calculate them, so one may still be lower."]}, "run_times": {"this_property": ["Drawing of randomly displaced supercells: 3 s on 4 vCPUs (AMD EPYC).", "r²SCAN single point, 74 runs: from 7 s (160 atoms, 2 k-points) to 32 s (160 atoms, 4 k-points) on 16 vCPUs (AMD EPYC), summing to 18 min.", "r²SCAN DFPT permittivity and Born charges with their ground state (32 atoms, 3×3×3 k-mesh, further k-points of its own for the field's response): 16 s on 16 vCPUs (AMD EPYC).", "phono3py and FourPhonon, phonon Boltzmann transport with three-phonon scattering and randomly sampled four-phonon processes, after a fit of force constants to given forces (32 atoms, 175 three-phonon q-points): 8.1 min on 16 vCPUs (AMD EPYC).", "Together these used 7.0 vCPU-hours."]}}